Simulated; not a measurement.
{"formula": "Sc8As3NS3", "space_group": "R-3m", "property": "plasma frequency and Fermi velocity", "method": {"name": "r²SCAN", "program": "The DFT code and BoltzTraP2 26.3.1", "known_error": "In our tests on 28 metals, its plasma frequencies missed the measured ones by 13% in the median and were mostly too high, most of all in the magnets Fe and FeSn, at 1.7 and 2.6 times the measured."}, "notes": ["BoltzTraP2 interpolated the bands from 1469 irreducible k-points. The sums over the Fermi surface are at 300 K, without spin–orbit coupling. The plasma frequency is Drude's, unscreened. All electrons are taken to have one mean free path λ, which isn't calculated. Correlations that make electrons heavier are left out."], "values": {"plasma_frequency_eV": 2.7, "rms_fermi_velocity_1e5_m_per_s": 2.94, "resistivity_times_mean_free_path_1e-16_ohm_m2": 21.8, "lowest_plasma_frequency_eV": 2.58, "highest_plasma_frequency_eV": 2.76, "resistivity_times_mean_free_path_along_best_axis_1e-16_ohm_m2": 21.1, "resistivity_times_mean_free_path_along_worst_axis_1e-16_ohm_m2": 23.4}, "structure": {"cell": {"a": 7.394, "c": 18.301}, "sites": [["Sc", "6c", 0, 0, 0.2507], ["Sc", "18h", 0.1477, 0.8523, 0.0721], ["As", "9d", 0.5, 0, 0.5], ["N", "3a", 0, 0, 0], ["S", "9e", 0.5, 0, 0]], "relaxed_in": "r²SCAN", "starting_structure": "a calculated one from the Alexandria database"}, "ground_state": {"method": "r²SCAN", "program": "dft", "energy_above_hull_meV_per_atom": 104, "magnetic_order": "none"}, "notes_on_the_results": {"notes": ["The plasma frequency is 2.76 eV in the ab plane and 2.58 along c, with a root mean square of 2.70. On their own k-mesh, these sums have 0.62 states per eV and atom at the Fermi level.", "The resistivity times λ is 21.1 × 10⁻¹⁶ Ω m² in the ab plane and 23.4 along c, with a harmonic mean of 21.8."]}, "run_times": {"this_property": ["r²SCAN single point with band energies, 9 runs (15 atoms, 196 k-points): from 9 s (bands at 85 k-points) to 48 s (bands at 320 k-points) on 16 vCPUs, summing to 5.0 min.", "BoltzTraP2, band interpolation and Boltzmann transport, 5 runs (15 atoms, 5 bands): from 4 s (40 irreducible k-points) to 16 s (1,469 irreducible k-points) on 4 vCPUs (Intel Xeon), summing to 32 s.", "Together these used 82 vCPU-minutes."]}}